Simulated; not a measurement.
{"reaction": "[Cd(C₃H₄N₂)(H₂O)₅]²⁺ + C₃H₄N₂ ⇌ [Cd(C₃H₄N₂)₂(H₂O)₄]²⁺ + H₂O", "what": "Binding of C₃H₄N₂, to give Cd(II) with 2 × imidazole, at a net charge of +2", "ligand": {"name": "imidazole", "as_a_neutral_molecule": "C₃H₄N₂", "SMILES_without_its_movable_protons,_and_with_its_donors_numbered": "c1c[n-:1]c[n:2]1"}, "about": "An equilibrium in water at 25 °C and infinite dilution, of the sort that decides what wet etches, cleans and polishes dissolve and keep in solution. A complex here has one central atom, and is given in its lowest form found, with whatever number of bound waters that has. Ions and ligands are crossed to fill series, so many of these species would really precipitate, polymerise or react further, or form too slowly to be seen, and none of that is considered.", "series": ["Binding of C₃H₄N₂, to give M(II) with 2 × imidazole, at a net charge of +2", "Binding of L, with a charge of 0, to give Cd(II) with 2 × L, at a net charge of +2", "Binding of C₃H₄N₂, to give Cd(II) with n × imidazole, at a net charge of +2"], "method": {"solvent": "There are two models of the water, both inside a continuum. The fuller one gives each solute 12 explicit outer waters, beyond any that are bound to its centre. The other has no outer waters. The continuum has no hydrogen bonds, and hydrates small or highly charged ions too weakly, so without outer waters a reaction that neutralises charge is often too favourable by many powers of ten.", "structures": "The learned potential OrbMol-v2, with a cheap continuum and corrections from DFT, searched the number of bound waters, the donors, the protons' places, the shape and the conformation. The lowest forms were then relaxed in B3LYP-D4 by PySCF, in C-PCM water with SMD's radii, with def2-SVP on H to F, def2-TZVP on heavier atoms (less the main groups' f functions), and diffuse functions on N, chalcogens and halogens. They were ranked by their free energy in ωB97M-V, the main method, less 8 kJ/mol for each bound water, which is our estimate of its gain from outer waters. The lowest was given outer waters, as were any close second and any likely form with one or two more bound waters, which may last only among outer ones. The lowest of those was then taken, by that method and the potential's vibrations, or by DFT's own where those were in doubt. It's used in every method. The model with no outer waters uses the form from which that cluster was begun, which needn't be its own lowest. Except under its clusters, a species is described below as it is with no outer waters.", "outer_waters": "The learned potential searched about 250 arrangements of the outer waters on that form, and B3LYP-D4 relaxed the whole of the likeliest cluster in which the solute keeps its protons and ligands. Its vibrations are from one-sided differences of DFT's forces, less the potential's estimate of their anharmonic error. A solute X has the chemical potential of X(H₂O)₁₂, less that of (H₂O)₁₂ at a twelfth of the liquid's concentration. One minimum so stands for the liquid's many arrangements. Bound waters may come off as it relaxes, which leaves more than 12 outer ones, and those further ones are subtracted at water's own chemical potential. The solute's conformation isn't searched again among the waters, so it may keep an inner hydrogen bond that they would really open. A free ligand, or an ion with only water's ligands, usually has the mean of two or three independent searches. Any CCSD(T) value with outer waters is ωB97M-V's, plus what CCSD(T) changes in the reaction without them, in which each proton is for this counted as H₃O⁺ less H₂O. There is none if a species has another form among the waters.", "free_energies": "All methods share the terms for nuclear motion: a rigid rotor with B3LYP-D4's unscaled harmonic vibrations, from differences of its forces, with Grimme's free-rotor entropy for modes under about 100 cm⁻¹. Small imaginary wavenumbers, which waters' nearly free turns often give, count as real. The terms include the spin's multiplicity and the symmetry number, which for a complex and its clusters is that of its donors on the nearest ideal polyhedron, halved if it's chiral and its ligand isn't. A linear complex has the whole molecule's, if that is larger. Other forms, conformers and orbital degeneracy aren't counted. Solutes are at 1 mol/L, and water is the pure liquid.", "energies": "Final energies are single points by PySCF, in the def2-TZVPD basis with density fitting, in SMD's continuum of water at 25 °C, with SMD18's radii for Br and I and at least 2 Å for each metal. Elements past Kr have def2's scalar-relativistic core potentials, and there is no other relativity, no spin–orbit coupling and no counterpoise correction. The second continuum is C-PCM, with 1.2 times the van der Waals radii (1.32 Å for H, and at least 2.4 Å for metals) and no surface tensions. The values in a vacuum are on the same structures. There most ions with two or more negative charges don't bind their last electrons, which only the basis holds in.", "water": "With outer waters, a water molecule's chemical potential is the step from (H₂O)₁₂ to (H₂O)₁₃, by the means of about 16 searches of each. Without them, it's that of one molecule in the continuum, at 55.34 mol/L.", "properties": "Charges, spins and Wiberg's bond orders are of ωB97M-V's orbitals in SMD, in intrinsic atomic orbitals that are built on the free atoms' Hartree–Fock orbitals. The frontier levels are that calculation's too, where the lowest empty one is often a diffuse state, and the dipole is about the centre of mass.", "tests": "Of 464 species that were searched again with twice the starts, 13 came out over 14 kJ/mol lower with outer waters, which is 2.5 powers of ten in a constant, and 13 as much higher. The largest fall was 25 kJ/mol. Of 925 searches of outer waters on ions that had several, 1 ended over 25 kJ/mol above their middle one, or the lower of two. Such a stray is left out, but wouldn't be noticed in a complex with a ligand, which nearly always has only one. In 189 reactions with no outer waters, ωB97M-V/def2-QZVPPD was 2.9 kJ/mol from the main method on average (4.2% of their free energies' mean size). In 189 reactions with no outer waters, ωB97M-V by Psi4 was 0.9 kJ/mol from the main method on average (1.3% of their free energies' mean size).", "runs": "The runs below include those on rival forms, whose warnings needn't apply to the forms that are used."}, "results": [{"model": "with 12 outer waters", "equation": "[Cd(C₃H₄N₂)(H₂O)₅]²⁺ + C₃H₄N₂ ⇌ [Cd(C₃H₄N₂)₂(H₂O)₄]²⁺ + H₂O", "known_error": "Against 553 binding constants that were measured, or follow from measured constants, ωB97M-V's values with 12 outer waters were 2.5 powers of ten off on average (50% of their mean size), with a mean error of +1.8. The other methods' average misses were: PBE0-D3(BJ) 3.3, r²SCAN-D4 2.9, CCSD(T) 2.5 (on 131). Between like-charged cases that differ only in the ion or the ligand, the 2741 changes were off by 67% of their measured mean size, and 92% of the 1754 of a power of ten or more had the right sign. Within one oxidation state, the 2708 changes were off by 67% of their measured mean size, and 92% of the 1736 of a power of ten or more had the right sign. The check of ωB97M-V, whose marks were 2 powers of ten, 50% and 85%, was missed. For the 270 with a ligand that we class, like this one, as binding by one donor, the mean error was +0.3, with a standard deviation of 1.9. For the 78 with this case's charges, the mean error was +2.4, with a standard deviation of 1.8. For the 25 with this ion, the mean error was +1.1, with a standard deviation of 2.6. For the 24 with this ligand, the mean error was +1.0, with a standard deviation of 1.2.", "scatter": "Independent searches of one solute's outer waters scatter by about 6 kJ/mol, which here is a standard deviation of about 1.5 in the value.", "log₁₀ K of binding": {"ωB97M-V": 2.2, "PBE0-D3(BJ)": 1.0, "r²SCAN-D4": 0.2}, "agreement": "The 3 methods agree in sign, and span 2.0, or 91% of ωB97M-V's value. They share the structures and the model of the water, whose errors aren't in that spread."}, {"model": "with no outer waters", "equation": "[Cd(C₃H₄N₂)(H₂O)₅]²⁺ + C₃H₄N₂ ⇌ [Cd(C₃H₄N₂)₂(H₂O)₄]²⁺ + H₂O", "known_error": "Against 553 binding constants that were measured, or follow from measured constants, ωB97M-V's values with no outer waters were 9.3 powers of ten off on average (185% of their mean size), with a mean error of +9.3. The other methods' average misses were: PBE0-D3(BJ) 10.0, r²SCAN-D4 10.1, LC-ωPBE-D3(BJ) 10.4, CCSD(T) 9.1 (on 188). Between like-charged cases that differ only in the ion or the ligand, the 2741 changes were off by 121% of their measured mean size, and 93% of the 1754 of a power of ten or more had the right sign. Within one oxidation state, the 2708 changes were off by 120% of their measured mean size, and 93% of the 1736 of a power of ten or more had the right sign. The check of ωB97M-V, whose marks were 2 powers of ten, 50% and 85%, was missed. For the 270 with a ligand that we class, like this one, as binding by one donor, the mean error was +6.9, with a standard deviation of 5.1. For the 78 with this case's charges, the mean error was +4.3, with a standard deviation of 3.5. For the 25 with this ion, the mean error was +6.9, with a standard deviation of 4.5. For the 24 with this ligand, the mean error was +1.2, with a standard deviation of 1.1.", "log₁₀ K of binding": {"ωB97M-V": 2.8, "PBE0-D3(BJ)": 3.1, "r²SCAN-D4": 2.4, "LC-ωPBE-D3(BJ)": 3.7}, "agreement": "The 4 methods agree in sign, and span 1.3, or 46% of ωB97M-V's value. They share the structures and the model of the water, whose errors aren't in that spread.", "in_another_continuum": {"ωB97M-V in C-PCM": 5.3}}], "free_energy's_parts_kJ_per_mol": {"ωB97M-V energy in a vacuum": -129.7, "ωB97M-V SMD solvation": 96.8, "B3LYP-D4 nuclear motion, with spin and symmetry": 17.0, "total with no outer waters": -15.9, "ωB97M-V change to the model with outer waters": 3.3, "total with 12 outer waters": -12.6}, "species": [{"species": "[Cd(C₃H₄N₂)(H₂O)₅]²⁺", "spin": "singlet", "coordination_number": 6, "shape": "octahedral", "opposite_each_other": ["H₂O and H₂O", "H₂O and H₂O", "H₂O and ring N of C₃H₄N₂"], "bonds_to_the_centre": [{"donor": "ring N of C₃H₄N₂", "B3LYP-D4_lengths_Å": [2.234], "ωB97M-V_bond_orders": [0.2]}, {"donor": "H₂O", "B3LYP-D4_lengths_Å": [2.35, 2.372, 2.372, 2.379, 2.382], "ωB97M-V_bond_orders": [0.11, 0.09, 0.09, 0.09, 0.09]}], "ωB97M-V_charges_e": {"Cd": 1.58, "C₃H₄N₂": 0.13, "H₂O, on average": 0.06}, "the_ligands'_movable_protons_are_on": {"ring N": 1}, "most_positive_proton": {"on": "O", "ωB97M-V_charge_e": 0.431, "B3LYP-D4_bond_length_Å": 0.971}, "ωB97M-V_levels_eV": {"highest filled": -9.363, "lowest empty": 0.311}, "ωB97M-V_dipole_D": 5.15, "ωB97M-V_SMD_solvation_energy_kJ_per_mol": -816.9, "B3LYP-D4_zero_point_energy_kJ_per_mol": 504.9, "symmetry_number": 4, "searched": {"relaxations by the learned potential": 528, "constitutions ranked by DFT": 34, "forms that DFT began to relax": 9}, "other_forms": [{"form": "[Cd(C₃H₄N₂)(H₂O)₄]²⁺", "spin": "singlet", "shape": "trigonal bipyramidal", "donors": {"ring N of C₃H₄N₂": 1, "H₂O": 4}, "the_ligands'_movable_protons_are_on": {"ring N": 1}, "free_energy_above_it_with_no_outer_waters_kJ_per_mol": {"ωB97M-V": 12.0, "PBE0-D3(BJ)": 9.5, "r²SCAN-D4": 15.6, "LC-ωPBE-D3(BJ)": 7.6}}], "forms_compared_with_outer_waters": {"about": "Each is from its own search, and as DFT left it. Their free energies are by ωB97M-V and the learned potential's vibrations, and are unsure by about 10 kJ/mol. ", "forms": [{"form": "[Cd(C₃H₄N₂)(H₂O)₅]²⁺", "spin": "singlet", "shape": "octahedral", "donors": {"ring N of C₃H₄N₂": 1, "H₂O": 5}, "the_ligands'_movable_protons_are_on": {"ring N": 1}, "free_energy_kJ_per_mol": 0}, {"form": "[Cd(C₃H₄N₂)(H₂O)₆]²⁺", "spin": "singlet", "shape": "pentagonal bipyramidal", "donors": {"ring N of C₃H₄N₂": 1, "H₂O": 6}, "the_ligands'_movable_protons_are_on": {"ring N": 1}, "free_energy_kJ_per_mol": 14}]}, "its_clusters_with_outer_waters": [{"hydrogen_bonds_given_to_the_outer_waters": 10, "hydrogen_bonds_taken_from_them": 3, "ωB97M-V_charge_on_them_e": 0.52, "B3LYP-D4_bonds_to_the_centre_Å": {"ring N of C₃H₄N₂": [2.272], "H₂O": [2.312, 2.37, 2.372, 2.392, 2.394]}, "ωB97M-V_chemical_potential_less_that_with_no_outer_waters_kJ_per_mol": -15.9}]}, {"species": "C₃H₄N₂", "spin": "singlet", "the_ligands'_movable_protons_are_on": {"ring N": 1}, "most_positive_proton": {"on": "N", "ωB97M-V_charge_e": 0.364, "B3LYP-D4_bond_length_Å": 1.018}, "ωB97M-V_most_negative_donor's_charge_e": -0.49, "ωB97M-V_levels_eV": {"highest filled": -8.855, "lowest empty": 1.302}, "ωB97M-V_dipole_D": 5.42, "ωB97M-V_SMD_solvation_energy_kJ_per_mol": -39.2, "B3LYP-D4_zero_point_energy_kJ_per_mol": 186.9, "symmetry_number": 1, "searched": {"relaxations by the learned potential": 132, "constitutions ranked by DFT": 1, "forms that DFT began to relax": 1}, "its_clusters_with_outer_waters": [{"hydrogen_bonds_given_to_the_outer_waters": 1, "hydrogen_bonds_taken_from_them": 1, "ωB97M-V_charge_on_them_e": -0.06, "ωB97M-V_chemical_potential_less_that_with_no_outer_waters_kJ_per_mol": 12.3}, {"hydrogen_bonds_given_to_the_outer_waters": 1, "hydrogen_bonds_taken_from_them": 2, "ωB97M-V_charge_on_them_e": -0.07, "ωB97M-V_chemical_potential_less_that_with_no_outer_waters_kJ_per_mol": 14.3}, {"hydrogen_bonds_given_to_the_outer_waters": 1, "hydrogen_bonds_taken_from_them": 2, "ωB97M-V_charge_on_them_e": -0.08, "ωB97M-V_chemical_potential_less_that_with_no_outer_waters_kJ_per_mol": 11.4}]}, {"species": "[Cd(C₃H₄N₂)₂(H₂O)₄]²⁺", "spin": "singlet", "coordination_number": 6, "shape": "octahedral", "opposite_each_other": ["H₂O and H₂O", "H₂O and ring N of C₃H₄N₂", "H₂O and ring N of C₃H₄N₂"], "bonds_to_the_centre": [{"donor": "ring N of C₃H₄N₂", "B3LYP-D4_lengths_Å": [2.261, 2.264], "ωB97M-V_bond_orders": [0.17, 0.17]}, {"donor": "H₂O", "B3LYP-D4_lengths_Å": [2.4, 2.401, 2.407, 2.413], "ωB97M-V_bond_orders": [0.08, 0.09, 0.09, 0.08]}], "ωB97M-V_charges_e": {"Cd": 1.56, "C₃H₄N₂, on average": 0.11, "H₂O, on average": 0.05}, "the_ligands'_movable_protons_are_on": {"ring N": 2}, "most_positive_proton": {"on": "O", "ωB97M-V_charge_e": 0.429, "B3LYP-D4_bond_length_Å": 0.971}, "ωB97M-V_levels_eV": {"highest filled": -9.283, "lowest empty": 0.419}, "ωB97M-V_dipole_D": 4.08, "ωB97M-V_SMD_solvation_energy_kJ_per_mol": -728.5, "B3LYP-D4_zero_point_energy_kJ_per_mol": 631.4, "symmetry_number": 2, "searched": {"relaxations by the learned potential": 220, "constitutions ranked by DFT": 14, "forms that DFT began to relax": 9}, "other_forms": [{"form": "[Cd(C₃H₄N₂)₂(H₂O)₅]²⁺", "spin": "singlet", "shape": "pentagonal bipyramidal", "donors": {"ring N of C₃H₄N₂": 2, "H₂O": 5}, "the_ligands'_movable_protons_are_on": {"ring N": 2}, "free_energy_above_it_with_no_outer_waters_kJ_per_mol": {"ωB97M-V": 11.9, "PBE0-D3(BJ)": 13.8, "r²SCAN-D4": 9.1, "LC-ωPBE-D3(BJ)": 16.5}}, {"form": "[Cd(C₃H₄N₂)₂(H₂O)₃]²⁺", "spin": "singlet", "shape": "trigonal bipyramidal", "donors": {"ring N of C₃H₄N₂": 2, "H₂O": 3}, "the_ligands'_movable_protons_are_on": {"ring N": 2}, "free_energy_above_it_with_no_outer_waters_kJ_per_mol": {"ωB97M-V": 5.9, "PBE0-D3(BJ)": 2.4, "r²SCAN-D4": 8.0, "LC-ωPBE-D3(BJ)": 0.8}}], "B3LYP-D4_harmonic_wavenumbers_cm⁻¹": "43i 17i 11 23 26 37 50 53 58 60 71 77 82 87 101 112 116 143 150 159 178 212 226 236 264 358 364 371 375 450 454 455 461 615 617 656 656 685 687 763 765 856 858 891 892 932 932 955 956 1072 1073 1098 1101 1137 1138 1197 1198 1279 1280 1375 1376 1455 1455 1531 1533 1572 1574 1575 1575 1576 1578 3266 3268 3281 3283 3290 3290 3596 3596 3754 3755 3755 3756 3832 3833 3833 3833", "B3LYP-D4_atoms_Å": "Cd 0.000 0.000 0.000; C 1.809 -2.101 3.476; C 1.832 -1.213 2.430; N 0.587 -1.192 1.833; C -0.176 -2.049 2.499; N 0.532 -2.615 3.499; H 2.570 -2.407 4.190; H 2.652 -0.596 2.070; H -1.218 -2.280 2.290; C 2.145 -2.913 -2.564; C 1.708 -2.407 -1.365; N 0.958 -1.272 -1.605; C 0.939 -1.092 -2.920; N 1.646 -2.066 -3.529; H 2.751 -3.781 -2.812; H 1.881 -2.778 -0.358; H 0.436 -0.287 -3.451; O -2.175 -1.000 -0.169; O -1.092 1.576 1.455; O -0.802 1.539 -1.660; O 1.897 1.489 0.089; H 2.055 1.827 0.986; H -0.938 2.496 1.186; H -2.876 -0.402 0.137; H -0.256 2.342 -1.685; H -1.699 1.853 -1.464; H 0.175 -3.305 4.158; H -0.741 1.518 2.359; H -2.405 -1.203 -1.091; H 2.712 1.016 -0.143; H 1.783 -2.154 -4.534", "forms_compared_with_outer_waters": {"about": "Each is from its own search, and as DFT left it. Their free energies are by ωB97M-V and the learned potential's vibrations, and are unsure by about 10 kJ/mol. ", "forms": [{"form": "[Cd(C₃H₄N₂)₂(H₂O)₄]²⁺", "spin": "singlet", "shape": "octahedral", "donors": {"ring N of C₃H₄N₂": 2, "H₂O": 4}, "the_ligands'_movable_protons_are_on": {"ring N": 2}, "free_energy_kJ_per_mol": 0}, {"form": "[Cd(C₃H₄N₂)₂(H₂O)₅]²⁺", "spin": "singlet", "shape": "pentagonal bipyramidal", "donors": {"ring N of C₃H₄N₂": 2, "H₂O": 5}, "the_ligands'_movable_protons_are_on": {"ring N": 2}, "free_energy_kJ_per_mol": 14}]}, "its_clusters_with_outer_waters": [{"hydrogen_bonds_given_to_the_outer_waters": 9, "hydrogen_bonds_taken_from_them": 1, "ωB97M-V_charge_on_them_e": 0.54, "B3LYP-D4_bonds_to_the_centre_Å": {"ring N of C₃H₄N₂": [2.291, 2.297], "H₂O": [2.351, 2.359, 2.408, 2.432]}, "ωB97M-V_chemical_potential_less_that_with_no_outer_waters_kJ_per_mol": -8.9}], "the_first_cluster's_B3LYP-D4_atoms_Å": "Cd 0.000 0.000 0.000; C 1.463 -2.439 3.455; C 1.649 -1.594 2.386; N 0.448 -1.442 1.722; C -0.442 -2.178 2.376; N 0.134 -2.796 3.428; H 2.148 -2.814 4.211; H 2.555 -1.093 2.055; H -1.494 -2.281 2.121; C 2.345 -2.597 -2.788; C 1.907 -2.184 -1.553; N 1.023 -1.136 -1.715; C 0.924 -0.916 -3.018; N 1.709 -1.781 -3.697; H 3.033 -3.379 -3.094; H 2.166 -2.566 -0.569; H 0.309 -0.157 -3.497; O -2.029 -1.249 -0.350; O -1.063 1.382 1.696; O -0.765 1.613 -1.530; O 2.051 1.103 0.376; H 2.090 1.786 1.081; H -0.889 2.343 1.568; H -2.717 -0.737 0.134; H -0.472 2.544 -1.390; H -1.749 1.653 -1.564; H -0.341 -3.432 4.092; H -0.612 1.168 2.549; H -2.278 -1.168 -1.300; H 2.449 1.479 -0.447; H 1.809 -1.819 -4.710; O -2.835 -0.759 -2.959; H -3.156 0.111 -2.632; H -2.053 -0.551 -3.493; O -1.086 -4.572 5.285; H -1.848 -4.210 5.765; H -1.421 -5.388 4.880; O 0.453 0.999 3.965; H 0.097 1.194 4.867; H 0.890 0.133 4.024; O -3.524 1.534 -1.570; H -4.077 2.308 -1.751; H -3.694 1.274 -0.629; O -0.549 1.562 6.441; H -1.517 1.638 6.442; H -0.238 2.413 6.788; O -0.211 4.019 1.526; H -0.598 4.711 2.084; H 0.636 3.748 1.964; O 3.139 1.914 -1.979; H 2.670 1.421 -2.669; H 2.917 2.865 -2.144; O -3.578 0.597 0.966; H -2.760 0.942 1.395; H -4.282 0.556 1.654; O -0.011 4.229 -1.144; H -0.077 4.266 -0.155; H -0.689 4.837 -1.476; O 1.944 2.795 2.575; H 1.499 2.167 3.200; H 2.713 3.153 3.042; O 2.439 4.534 -2.310; H 2.992 5.138 -1.791; H 1.565 4.517 -1.846; O -5.634 0.438 2.804; H -5.905 1.298 3.162; H -5.423 -0.094 3.588"}], "run_times": ["a search by a learned potential (OrbMol-v2, with a cheap continuum), with single points by B3LYP-D4 in C-PCM water in PySCF, 3 runs (3 to 28 atoms): 18 to 519 s each on 8 vCPUs (AMD EPYC).", "relaxation of the likeliest forms by B3LYP-D4 in C-PCM water, in PySCF (28 atoms): 1,063 s on 8 vCPUs (Intel Xeon).", "a search by a learned potential (OrbMol-v2, with a cheap continuum), with single points and forces by B3LYP-D4 in C-PCM water in PySCF, 2 runs (28 atoms): 398 to 872 s each on 8 vCPUs (AMD EPYC, Intel Xeon).", "relaxation of the likeliest forms by B3LYP-D4 in C-PCM water, in PySCF, 2 runs (3 to 9 atoms): 17 to 33 s each on 4 vCPUs (AMD EPYC).", "vibrations by B3LYP-D4 in C-PCM water, in PySCF, 2 runs (3 to 9 atoms): 5 to 77 s each on 4 vCPUs (AMD EPYC).", "def2-TZVPD single points in PySCF, in four functionals in SMD water, and in ωB97M-V also in C-PCM and a vacuum, 7 runs (3 to 25 atoms): 11 to 1,088 s each on 4 vCPUs (AMD EPYC, Intel Xeon).", "vibrations by B3LYP-D4 in C-PCM water, in PySCF, 4 runs (22 to 31 atoms): 547 to 1,685 s each on 16 vCPUs (AMD EPYC, Intel Xeon).", "a search for forms with more bound waters by a learned potential (OrbMol-v2, with a cheap continuum), with single points by B3LYP-D4 in C-PCM water in PySCF (28 atoms): 154 s on 8 vCPUs (AMD EPYC).", "a search of outer waters by a learned potential (OrbMol-v2, with a cheap continuum), 7 runs (45 to 70 atoms): 758 to 2,359 s each on 32 vCPUs (AMD EPYC).", "relaxation with outer waters by B3LYP-D4 in C-PCM water, in PySCF, 4 runs (45 to 61 atoms): 362 to 909 s each on 16 vCPUs (AMD EPYC, Intel Xeon).", "def2-TZVPD single points in PySCF, in three functionals in SMD water, 3 runs (61 to 67 atoms): 1,025 to 1,377 s each on 32 vCPUs (AMD EPYC, Intel Xeon).", "relaxation with outer waters by B3LYP-D4 in C-PCM water, in PySCF, 3 runs (64 to 70 atoms): 1,255 to 1,540 s each on 32 vCPUs (Intel Xeon).", "vibrations with outer waters by B3LYP-D4 in C-PCM water, in PySCF, 10 runs (45 to 67 atoms): 1,220 to 3,577 s each on 32 vCPUs (AMD EPYC, Intel Xeon).", "def2-TZVPD single points in PySCF, in three functionals in SMD water, 3 runs (45 atoms): 519 to 800 s each on 16 vCPUs (AMD EPYC, Intel Xeon).", "a search by a learned potential (OrbMol-v2, with a cheap continuum), with single points and forces by B3LYP-D4 in C-PCM water in PySCF (34 atoms): 1,080 s on 16 vCPUs (AMD EPYC).", "relaxation of the likeliest forms by B3LYP-D4 in C-PCM water, in PySCF (34 atoms): 1,339 s on 16 vCPUs (AMD EPYC).", "def2-TZVPD single points in PySCF, in four functionals in SMD water, and in ωB97M-V also in C-PCM and a vacuum, 3 runs (28 to 34 atoms): 651 to 1,169 s each on 8 vCPUs (AMD EPYC).", "vibrations by B3LYP-D4 in C-PCM water, in PySCF (34 atoms): 919 s on 32 vCPUs (AMD EPYC).", "def2-TZVPD single points in PySCF, in three functionals in SMD water (70 atoms): 1,776 s on 60 vCPUs (AMD EPYC)."]}